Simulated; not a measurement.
{"formula": "HIO3", "space_group": "P2_12_12_1", "property": "piezoelectric response", "method": {"name": "r²SCAN+rVV10, from the Berry phases and stresses of strained cells, the Born charges and the vibrations at Γ, at 0 K, with the response to a field in r²SCAN", "program": "dft", "known_error": "In our tests of r²SCAN on three crystals like wurtzite, d₃₃ was 2 to 20% from the measured one, and a soft crystal's coefficients, or those whose electrons' and atoms' parts largely cancel, can be much further off."}, "notes": ["The H nuclei's zero-point motion is left out, and can change the response greatly where a hydrogen bond is short or a group of atoms turns easily.", "The coefficients are the independent ones of one domain, in Voigt's notation, with x along a and y in the plane of a and b. e is for a held strain, and d for a free crystal. Both change sign in the inverted crystal.", "The values leave out spin–orbit coupling.", "The remaining notes are on the crystal's structure and ground state.", "The gap in r²SCAN+rVV10 is typically 20 to 30% too narrow, by our tests.", "With spin–orbit coupling a gap in r²SCAN+rVV10 is usually too narrow, so it needn't be nearer the real one than the gap without."], "values": {"largest_longitudinal_e_C_per_m2": 0.67, "largest_longitudinal_d_pC_per_N": 15.2, "largest_shear_d_pC_per_N": 33.7, "size_of_hydrostatic_d_pC_per_N": 0.0, "largest_longitudinal_g_mV_m_per_N": 154, "largest_thickness_coupling_k2_percent": 8.4, "largest_shear_thickness_coupling_k2_percent": 20.2, "largest_clamped_film_e31f_C_per_m2": 0.72, "largest_harvesting_figure_GPa": 6.1, "e_C_per_m2": {"e14": -0.56, "e25": -0.52, "e36": -0.65}, "d_pC_per_N": {"d14": -25.4, "d25": -19.9, "d36": -33.6}, "elastic_constants_GPa": {"C11": 41.9, "C12": 22.9, "C13": 13.6, "C22": 73.5, "C23": 11.8, "C33": 56.5, "C44": 22.2, "C55": 26.1, "C66": 19.3}}, "structure": {"cell": {"a": 5.449, "b": 5.782, "c": 7.587}, "sites": [["H", "4a", 0.2411, 0.1755, 0.3678], ["I", "4a", 0.2102, 0.5916, 0.338], ["O", "4a", 0.0724, 0.9748, 0.2566], ["O", "4a", 0.1, 0.6657, 0.5538], ["O", "4a", 0.16, 0.6968, 0.9203]], "relaxed_in": "r²SCAN+rVV10", "starting_structure": "a measured one, of the deuterated compound, from the Crystallography Open Database"}, "ground_state": {"method": "r²SCAN+rVV10", "program": "dft", "energy_above_hull_meV_per_atom": 0, "magnetic_order": "none"}, "notes_on_the_results": {"notes": ["The longitudinal e is largest in size along (x, y, z) = (0.58, 0.58, 0.58), at −0.67 C/m². Of that, −0.07 comes from the electrons with the atoms held, and −0.60 from the atoms' shifts.", "A plate's most nearly longitudinal thickness vibration has a coupling k² of up to 8.4%, with the plate's normal along (x, y, z) = (0.63, 0.51, 0.59). Along it, the static permittivity with the cell held is 9.1, and the stiffness against stretching is 59 GPa. A shear thickness vibration's k² is up to 20.2%, with the normal along (x, y, z) = (0.73, 0.00, 0.69). Its motion is along (x, y, z) = (0.00, 1.00, 0.00), with an e of 0.61 C/m² in size and a stiffness at zero field of 20.7 GPa. The static permittivity along that normal is 7.9.", "In a film that its substrate holds in the plane, the transverse coefficient e₃₁,f, which is the charge on its faces for a stretch in the plane, is up to 0.72 C/m² in size, with the film's normal along (x, y, z) = (0.41, 0.37, 0.84). With that normal, e₃₁,f is +0.72 C/m² for a stretch along (x, y, z) = (−0.63, 0.78, −0.04), against −0.03 for one across that. Of the +0.72, +0.13 comes from the electrons with the atoms held, and +0.59 from the atoms' shifts, to which the vibration at 700 cm⁻¹ (89% O and 11% I, by kinetic energy) gives +0.47. The harvesting figure e₃₁,f²/ε is up to 6.1 GPa, with the normal along (x, y, z) = (0.35, 0.32, 0.88), where the film's relative permittivity is 9.5.", "In size, the largest longitudinal d is 15.2 pC/N, along (x, y, z) = (0.58, 0.58, 0.58). The largest voltage coefficient g of a plate with electrodes on its faces, which is d over the free crystal's permittivity, both along its normal, is 154 mV m/N, along (x, y, z) = (0.61, 0.54, 0.58). The largest shear coefficient of any cut is 33.7 pC/N in size, with the field along c, and the shear in the plane normal to the field. The crystal isn't polar, so an equal pressure on all sides gives no polarisation.", "The remaining notes are on the crystal's structure and ground state.", "Its volume ends 5% smaller than in the measured structure from which it began. The calculation leaves out thermal and zero-point expansion."]}, "run_times": {"this_property": ["r²SCAN+rVV10 finite-difference Γ-point phonons with their ground state (20 atoms, 36 k-points): 81 s on 16 vCPUs (AMD EPYC).", "r²SCAN DFPT permittivity and Born charges with their ground state (20 atoms, 36 k-points, further k-points of its own for the field's response): 17 s on 16 vCPUs (AMD EPYC).", "r²SCAN+rVV10 single point with Berry-phase polarisation (20 atoms, 100 k-points): 28 s on 4 vCPUs (Intel Xeon).", "r²SCAN+rVV10 single point with Berry-phase polarisation, 6 runs (20 atoms, 100 k-points): 7 to 10 s each on 16 vCPUs (AMD EPYC), summing to 47 s.", "Together these used 41 vCPU-minutes."]}}